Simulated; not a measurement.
{"material": "amorphous Ta₅₂Ga₂₆Zn₂₂ oxide", "nominal_atomic_percent": {"Ga": 8.93, "O": 65.64, "Ta": 17.87, "Zn": 7.56}, "how_its_cells_were_made": "The learned potential PET-MAD-S 1.6 cooled 6 melts of about 97 atoms (starting temperature 3700 to 4300 K) at 82 to 95 K/ps, with its pressure corrected to DFT's, to 45% of their starting temperature, and then to 300 K in a few ps. VASP, in r²SCAN+rVV10 without spin, then relaxed each glass's atoms and volume at 0 K. Springs kept the hot anions from pairing. So fast a quench leaves more disorder than a real glass has, and the composition may really crystallise or unmix.", "cell": "Number 5 of 6. One cell's values scatter about the glass's.", "atoms_in_the_cell": {"Ga": 8, "O": 65, "Ta": 18, "Zn": 8}, "structure": {"method": "A learned potential's quench, last relaxed in r²SCAN+rVV10 by our DFT code.", "cubic_cell_side_angstrom": 10.779, "positions_angstrom": {"Ga": [[8.72, 1.87, 8.75], [0.49, 4.87, 1.79], [4.57, 7.55, 8.85], [10.33, 8.24, 9.66], [2.92, 9.63, 7.77], [3.85, 8.9, 0.47], [10.03, 4.32, 7.03], [2.91, 2.77, 4.9]], "O": [[1.43, 2.14, 5.85], [1.54, 10.14, 6.62], [1.01, 3.19, 2.57], [7.93, 10.51, 1.46], [7.59, 4.06, 4.74], [7.63, 4.85, 1.31], [4.41, 8.92, 2.28], [5.54, 6.12, 8.06], [5.17, 4.66, 10.69], [5.05, 1.39, 9.63], [9.74, 9.15, 5.24], [10.23, 4.24, 0.34], [2.09, 8.67, 0.93], [9.32, 1.86, 2.07], [7.91, 3.25, 9.79], [2.79, 4.42, 4.09], [0.72, 6.37, 2.93], [10.02, 9.91, 10.28], [9.52, 1.22, 4.71], [3.51, 3.54, 8.76], [7.31, 6.27, 9.99], [3.38, 7.86, 7.36], [1.89, 2.92, 10.62], [8.13, 2.46, 6.87], [3.56, 0.62, 1.45], [7.31, 7.18, 6.25], [8.52, 5.18, 7.6], [3.98, 9.97, 4.89], [10.53, 7.28, 0.45], [4.19, 2.66, 6.26], [1.1, 8.09, 8.69], [10.46, 2.73, 8.07], [5.31, 4.87, 5.71], [6.9, 8.97, 3.77], [3.74, 9.35, 9.45], [5.96, 5.72, 2.8], [4.59, 10.63, 7.49], [5.64, 9.91, 0.23], [9.45, 4.32, 2.72], [5.95, 3.49, 7.74], [3.18, 5.9, 9.04], [6.69, 2.41, 1.3], [5.55, 0.31, 2.95], [9.02, 7.82, 8.48], [2.74, 5.22, 6.58], [10.19, 9.37, 2.23], [2.9, 1.47, 3.53], [7.41, 0.45, 8.68], [3.79, 3.19, 1.39], [0.5, 5.25, 8.22], [8.6, 6.8, 3.82], [5.33, 2.99, 3.81], [7.4, 9.83, 6.12], [4.7, 7.24, 0.02], [9.51, 1.62, 10.47], [6.98, 7.8, 1.41], [1.03, 7.07, 5.94], [6.2, 8.55, 8.6], [1.75, 9.18, 3.52], [9.76, 0.41, 7.44], [2.04, 5.37, 0.76], [2.07, 0.99, 8.54], [10.56, 4.3, 5.31], [0.87, 0.63, 1.37], [6.55, 1.28, 5.42]], "Ta": [[8.69, 3.16, 0.83], [6.24, 6.21, 0.7], [2.1, 1.99, 1.55], [6.47, 9.54, 2.01], [1.72, 6.65, 7.64], [8.44, 0.7, 6.05], [4.34, 4.77, 7.43], [6.31, 3.12, 5.9], [7.61, 6.71, 8.11], [8.13, 8.31, 5.03], [7.85, 5.21, 3.3], [3.26, 4.43, 10.51], [9.79, 0.12, 1.04], [3.32, 10.22, 3.25], [0.67, 8.02, 1.89], [0.82, 1.1, 7.23], [5.8, 10.43, 9.14], [5.16, 2.02, 2.23]], "Zn": [[3.86, 1.72, 8.06], [6.02, 3.04, 9.76], [4.56, 4.99, 3.86], [5.55, 10.39, 5.78], [1.26, 5.47, 4.74], [10.23, 2.87, 3.95], [0.85, 8.9, 5.26], [0.44, 3.76, 9.56]]}}, "density": {"method": "The volume that VASP's r²SCAN+rVV10 gave after the learned potential's quench.", "known_error": "It was 4% from the measured density (root mean square) in 45 oxide glasses and dense films.", "g_per_cm3": 7.13}, "thermal_conductivity": {"method": "Calculated by the harmonic theory of Allen and Feldman, in r²SCAN+rVV10 without spin, by our plane-wave PAW DFT code. That relaxed the cell's atoms again at its volume, to 0.003 eV/Å, and found its force constants by perturbation theory, at 500 eV and Γ. They were interpolated to 4×4×4 wavevectors, with the long-ranged forces of the Born charges. A mode's diffusivity sums its couplings to the others by the heat flux, and we gave that sum's delta function a Gaussian's standard deviation of 1.1 meV, which is four spacings of the lower half of the modes. The modes have Bose–Einstein statistics, and the structure is frozen at every temperature. Anharmonicity, the long free paths of sound waves, any electrons' heat and a film's interfaces are left out.", "known_error": "It usually reads low, and it failed its check on films. For about 55 bulk oxide glasses at room temperature, it gave a median 0.8 of the measured value, and 0.65 to 1.1 for eight in ten. About a quarter of those were measured as diffusivities, which we multiplied by our own heat capacities. For 19 oxide and nitride films the median was 0.8 too, but that range was 0.5 to 1.6, and it predicted the changes between one laboratory's films no better than assuming none. In–Zn and In–Ga–Zn oxides read 0.45 to 0.75, and no oxide of Hf or Zr could be checked. Other temperatures are nearly unchecked, and the cold values can be much lower still, as Si₃N₄'s was at 100 K.", "cautions": ["Some of these results are doubtful; see the notes after them."], "at_300_k_w_per_m_k": 0.742, "along_x_y_and_z_at_300_k_w_per_m_k": [0.788, 0.72, 0.718], "by_temperature_w_per_m_k": {"100 K": 0.403, "150 K": 0.531, "200 K": 0.623, "250 K": 0.692, "300 K": 0.742, "400 K": 0.807, "500 K": 0.845, "600 K": 0.869}, "notes_on_the_results": {"cautions": ["In this cell, some interpolated modes away from Γ are imaginary, and are left out."]}}, "dielectric_response": {"method": "Perturbation theory in r²SCAN+rVV10 by our DFT code, on a shifted 2×2×2 mesh, with the ions' part from the harmonic modes at Γ. One soft mode can dominate that part in a cell.", "known_error": "These weren't themselves checked against measurements. In 356 oxide cells both constants were a median 2% above those of a method in VASP, whose static constant erred by about 25% against measured oxides. That one was 1.6 to 1.8 times too high for five of nine films with much La or Zr, and only 0.4 to 0.6 of the four highest measured constants, those of Nb₂O₅, SrTa₂O₆, LaLuO₃ and a bismuth borate.", "electronic_dielectric_constant": 4.12, "static_dielectric_constant": 17.2, "mean_born_charges_e": {"Ga": 3.3, "O": -2.29, "Ta": 5.79, "Zn": 2.33}}, "run_times": ["r²SCAN+rVV10 relaxation, perturbation theory with a field and Allen–Feldman sums in our DFT code (99 atoms): 602 s on 16 vCPUs (AMD EPYC)."]}